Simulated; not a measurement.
{"formula": "Ca3Au2In", "space_group": "P4/mmm", "property": "optical response and colour of a metal", "method": {"name": "r²SCAN", "program": "dft", "known_error": "In our tests on 21 metals, its reflectance near 633 nm missed the measured one by 4 percentage points in the median, but by 19 to 28 in copper, TiN and AuAl₂, and in an earlier test by 38 in VN."}, "notes": ["The spectrum is that of independent particles, without local fields or spin–orbit coupling. The free electrons' damping isn't calculated, but taken as 0.1 eV. The transitions between bands are smeared by 0.1 eV, and their lifetimes, which would smooth peaks and dips, are left out.", "A reflectance is a flat surface's at normal incidence, and the colour is that of its mirror reflection in daylight. They and ε are means over polarisations. The film is free-standing and has that mean ε, and the sunlight is AM1.5G. The sphere is far smaller than the wavelength, and a value for a range is a mean over photon energy.", "r²SCAN puts the filled d bands of Au too high, so any transitions from them begin too low, in a true metal by some tenths of an eV.", "The lowest plasmon is taken as the first energy at which ε₁ rises through zero with an ε₂ under 2, or under 5 if that zero is sharp. The strongest peak of energy loss can lie far higher. Over 8 eV ε₁ often grazes zero, so the plasmon can be many eV wide, and another zero could have counted. Its energy hasn't been tested against measurement."], "structure": {"cell": {"a": 3.602, "c": 11.582}, "sites": [["Ca", "1a", 0, 0, 0], ["Ca", "2g", 0, 0, 0.3132], ["Au", "2h", 0.5, 0.5, 0.1594], ["In", "1d", 0.5, 0.5, 0.5]], "relaxed_in": "r²SCAN", "starting_structure": "a calculated one from the Alexandria database"}, "values": {"unscreened_plasma_energy_of_free_electrons_eV": 5.75, "least_unscreened_plasma_energy_over_polarisations_eV": 4.65, "polarisation_of_plasmon_and_onset": "across c", "lowest_plasmon_eV": 10.86, "interband_onset_eV": null, "reflectance_percent": {"450 nm": 44, "550 nm": 50, "633 nm": 66, "650 nm": 70}, "permittivity_at_633_nm": {"ε1": -6.8, "ε2": 5.0}, "interband_ε2": {"0.5 eV": 58, "0.75 eV": 35, "1 eV": 20, "1.25 eV": 13, "1.5 eV": 6.0, "2 eV": 4.6, "3 eV": 6.7, "5 eV": 4.5}, "plasmonic_quality_−ε1/ε2_at_633_nm": 1.3, "colour_CIELAB": {"L*": 77, "a*": 6, "b*": 8, "C*": 10}, "sunlight_absorbed_by_an_opaque_piece_percent": 29, "daylight_through_a_10_nm_film_percent": 53, "width_of_hyperbolic_range_eV": 0.0, "absorption_of_a_small_sphere_in_water_um2_per_um3": {"400 to 700 nm": 37, "700 to 1350 nm": 3.8}, "mean_interband_ε2_from_800_to_2500_nm": 24}, "ground_state": {"method": "r²SCAN", "program": "dft", "energy_above_hull_meV_per_atom": 32, "magnetic_order": "none"}, "notes_on_the_results": {"notes": ["The free electrons' plasma energy is 5.75 eV (6.2 across c and 4.7 along c). The plasmon is given for light polarised across c, where the crystal conducts best. That polarisation's ε₁ first rises through zero at 4.56 eV, but with an ε₂ of 3.2 that is too damped to count as a plasmon. With such a loss a zero counts only if its width is under a fifth of its energy, and this one's width is 1.82 eV. The lowest zero that is sharp, or has little loss, is the plasmon at 10.86 eV.", "Up to 8 eV, the mean ε₂ of the transitions between bands has local peaks of 7.2 at 2.8 eV, 4.8 at 5.1 eV and 4.3 at 7.4 eV. For light polarised across c, the ε₂ of the transitions between bands is already over 1 at 0.3 eV, the lowest energy that is looked at, so no onset is given. A clear window, in which it stays under 1 just above the plasmon, is looked for only where the plasmon lies under 5 eV.", "At 633 nm, by axis, ε is −4.8 + 4.0i across c and −11 + 7.0i along c. Depending on the polarisation, it reflects 62% across c and 74% along c, a contrast of 12 points.", "Between 0.5 and 5 eV, a small sphere of it in water absorbs with its most prominent peak at 4.14 eV, where its cross-section for each volume is 86 μm² per μm³ and ε is −1.9 + 3.5i for the polarisation that absorbs most. The sphere's plasmon needs ε₁ near −3.5 and a small ε₂.", "From 3.89 eV to 4.56 eV, ε₁ is negative for one polarisation and positive for another, and that is the widest of several such stretches. But to count as hyperbolic it has to be larger in size than ε₂ in both, and no such range is 0.05 eV wide. Within that stretch it comes nearest at 4.38 eV, where ε is −0.72 + 3.1i across c and 1.0 + 4.5i along c."]}, "run_times": {"this_property": ["r²SCAN single point with independent-particle optics (6 atoms, 392 k-points, 101 bands, k·p interpolation between the k-points): 71 s on 4 vCPUs (AMD EPYC)."]}}